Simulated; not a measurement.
{"formula": "YSc2As3", "space_group": "Immm", "property": "orbital make-up of the electronic states", "method": {"name": "r²SCAN, with Löwdin's projections of the states", "program": "our DFT code", "known_error": "In our tests on 61 crystals, our DFT code and VASP agreed within 0.05 eV on a centre and 1 point on a share nine times in ten, but another choice of orbitals often changes a share by 10 to 60% of itself, and typically moves a centre by 0.1 eV, or by 0.3 for an early metal's d and 0.7 for a metal's p."}, "notes": ["Our DFT code projects the states on free atoms' orbitals, made orthogonal by Löwdin's method, and our own script averages over energy, so counts and shares are approximate.", "A shell's centre is the mean energy of the middle 80% of its filled states, over all its element's atoms, and its marks are the means around their 10% and 90% points. Its count includes its share of the bonds, so a formally empty shell has one too.", "Energies are from the Fermi level, and states are counted down to −17 eV. A shell may have gaps between its marks, so its centre is a mean and needn't be a level. Weight in a distant band can pull a mark far out, and the centre too.", "Densities of states are of both spins, and are converged to about 5%, except beside narrow peaks and in dips. Those at the Fermi level are averaged over about 0.1 eV, so beside a steep edge they take in its tail.", "The rest of the states lies in shells that aren't named, such as most elements' outer s, or in no orbital, as between the atoms. Most metals' empty p shells aren't projected on, so their neighbours' counts and shares take in part of that weight.", "The d shells of Y and Sc are wide enough to take in part of the neighbours' states, so their weight in the filled states and at the Fermi level can be too high."], "values": {"filled_shells": {"Y 4d": {"electrons_per_atom": 2.0, "centre_eV": null, "lower_mark_eV": null, "upper_mark_eV": -1.3}, "Sc 3d": {"electrons_per_atom": 1.7, "centre_eV": null, "lower_mark_eV": null, "upper_mark_eV": -1.2}, "As 4s": {"electrons_per_atom": 1.6, "centre_eV": -10.56, "lower_mark_eV": -11.1, "upper_mark_eV": -9.8}, "As 4p": {"electrons_per_atom": 4.0, "centre_eV": -2.49, "lower_mark_eV": -4.0, "upper_mark_eV": -1.2}}, "states_at_the_fermi_level_per_eV_per_atom": 0.099, "mean_states_per_eV_per_atom_in_ranges_from_the_fermi_level": {"−1.5 to 0 eV": 0.32, "−0.3 to 0 eV": 0.09, "0 to 0.3 eV": 0.11, "0 to 1.5 eV": 0.26}, "shares_at_the_fermi_level_percent": {"Sc 3d": 40, "As 4p": 38, "Y 4d": 19, "the rest": 3}, "states_at_the_fermi_level_per_eV_per_atom_of_its_element": {"Y 4d": 0.11, "Sc 3d": 0.12, "As 4s": 0.0, "As 4p": 0.075}}, "structure": {"cell": {"a": 3.954, "b": 5.619, "c": 11.859}, "sites": [["Y", "2a", 0, 0, 0], ["Sc", "4i", 0, 0, 0.3346], ["As", "2d", 0.5, 0, 0.5], ["As", "4j", 0.5, 0, 0.1749]], "relaxed_in": "r²SCAN", "starting_structure": "a calculated one from the Alexandria database"}, "ground_state": {"method": "r²SCAN", "program": "our DFT code", "energy_above_hull_meV_per_atom": 26, "magnetic_order": "none"}, "notes_on_the_results": {"notes": ["Part of Y 4d lies far down, among the s bands, which pull its lower mark down to −9.8 eV, and can pull its centre too, which comes out at −3.16 eV, so neither is given as a value.", "Part of Sc 3d lies far down, among the s bands, which pull its lower mark down to −7.0 eV, and can pull its centre too, which comes out at −2.34 eV, so neither is given as a value.", "Within 1.5 eV of the Fermi level the density of states, per eV and atom and averaged over about 0.1 eV, is highest (0.85) at the lower end of that range. Within 1.5 eV of the Fermi level it is lowest (0.089) at −0.25 eV."]}, "run_times": {"this_property": ["Our DFT code, r²SCAN single point with density of states (6 atoms, 10×10×10 k-mesh, 18×18×18 k-mesh for the density of states): 20 s on 16 vCPUs (AMD EPYC)."]}}